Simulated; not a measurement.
{"formula": "MgNi5Ga2", "space_group": "I4/mmm", "property": "Bader charges", "method": {"name": "r²SCAN, with Bader's analysis of the density", "program": "our DFT code", "known_error": "In our tests on over 100 crystals, our DFT code's and VASP's mean charges of an element differed by 0.01 e in the median, and by about 0.3 e at most, in perchlorates, where our DFT code's match a calculation with all the electrons."}, "notes": ["Sites are numbered by element in the order of the structure's list, and are given only where an element's atoms differ by 0.05 e or more.", "A Bader charge is not an oxidation state: in a salt it's usually smaller, and in an alloy it also counts how the atoms share the space.", "Our own script averages the atoms' charges, and gives any maximum of the density on a bond between two like atoms of a non-metal or metalloid to those atoms.", "Electrons between the atoms, as in an electride, count as an atom's unless the density has a maximum there."], "values": {"mean_charges_e": {"Mg": 1.59, "Ni": -0.44, "Ga": 0.3}, "charges_of_unlike_sites_e": {"Ni1": -0.28, "Ni2": -0.48}, "mean_basin_volumes_Å3": {"Mg": 4.9, "Ni": 13.2, "Ga": 11.8}}, "structure": {"cell": {"a": 4.147, "c": 10.977}, "sites": [["Mg", "2a", 0, 0, 0], ["Ni", "2b", 0, 0, 0.5], ["Ni", "8g", 0, 0.5, 0.1295], ["Ga", "4e", 0, 0, 0.2578]], "relaxed_in": "r²SCAN", "starting_structure": "a calculated one from the Alexandria database"}, "ground_state": {"method": "r²SCAN", "program": "our DFT code", "energy_above_hull_meV_per_atom": 92, "magnetic_order": "none"}, "run_times": {"this_property": ["Our DFT code, r²SCAN single point with Bader charges (8 atoms, 864 k-points): 23 s on 4 vCPUs (AMD EPYC)."]}}